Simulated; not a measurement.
{"formula": "Sr2LaTaN4", "space_group": "Pmn2_1", "property": "relaxed structure and formation energy", "method": {"name": "r²SCAN", "program": "dft", "known_error": "On compounds other than oxides and halides in our tests, it missed measured formation enthalpies by 0.06 eV per atom and volumes by 1.6% on average. Its competing phases and elements may have used one too. Put on one zero, their energies agreed within 0.13 meV per atom in nine of ten, but about one magnetic run in fifty ended in another state."}, "notes": ["A learned potential took the relaxation's first steps, and DFT finished it. No distortion of lower symmetry was looked for, except any that an order of spins or orbitals brings, so the crystal may be unstable against one.", "The values with spin–orbit coupling rest on a further run, with no atom moved. All the others leave it out.", "The hull is built from a list of measured and predicted phases of these elements, in the same method. Most of those were relaxed by a learned potential and then loosely by DFT, which in a few left the potential's cell as it was.", "In our tests the cohesive energies of 22 transition metals missed by 0.4 eV per atom on average, and a compound carries its elements' errors in proportion.", "A label such as N1 counts that element's sites, in the structure's order.", "Our list of phases has no other structure of this formula, so none was compared.", "The gap in r²SCAN is typically 20 to 30% too narrow, by our tests."], "structure": {"cell": {"a": 7.745, "b": 7.073, "c": 5.701}, "sites": [["Sr", "4b", 0.2449, 0.167, 0], ["La", "2a", 0, 0.3609, 0.4941], ["Ta", "2a", 0, 0.6735, 0.9721], ["N", "2a", 0, 0.405, 0.0621], ["N", "2a", 0, 0.6662, 0.6345], ["N", "4b", 0.2183, 0.8053, 0.0495]], "relaxed_in": "r²SCAN", "before_relaxation": {"source": "a calculated one from the Alexandria database", "space_group": "Pmn2_1", "cell": {"a": 7.776, "b": 7.056, "c": 5.786}, "sites": [["Sr", "4b", 0.246, 0.1685, 0], ["La", "2a", 0, 0.3588, 0.4943], ["Ta", "2a", 0, 0.6723, 0.9757], ["N", "2a", 0, 0.4029, 0.072], ["N", "2a", 0, 0.6631, 0.6399], ["N", "4b", 0.2188, 0.8049, 0.0545]]}}, "values": {"formation_energy_eV_per_atom": -1.383, "energy_above_hull_meV_per_atom": 18, "cohesive_energy_eV_per_atom": 5.71, "band_gap_eV": 2.15, "gap_is_direct": true, "least_direct_gap_eV": 2.15, "density_g_per_cm3": 5.86, "volume_Å3_per_atom": 19.52, "magnetic_order": "none", "formation_energy_with_spin_orbit_eV_per_atom": -1.382, "band_gap_with_spin_orbit_eV": 2.14, "least_direct_gap_with_spin_orbit_eV": 2.14, "dimensions_of_bonding": 3, "is_polar": true, "nearest_neighbours_Å": {"Ta–N": 1.93, "La–N": 2.3, "Sr–N": 2.43}, "neighbours": {"Sr": "5 N (4 at 2.43 to 2.59 and 1 at 3.15 Å) [distorted SrN₅ trigonal bipyramid]", "La": "5 N (4 at 2.30 to 2.50 and 1 at 3.25 Å), 2 Ta at 3.51 and 3.71 Å and 4 Sr (2 at 3.66 and 2 at 3.71 Å) [distorted LaN₅ trigonal bipyramid]", "Ta": "4 N (1 at 1.93, 1 at 1.97 and 2 at 1.98 Å), 2 La at 3.51 and 3.71 Å and 2 Sr at 3.52 Å [TaN₄ tetrahedron, angles 104 to 117°]", "N1": "1 Ta at 1.97 Å, 2 La at 2.48 and 3.25 Å and 2 Sr at 2.56 Å", "N2": "1 Ta at 1.93 Å, 1 La at 2.30 Å and 2 Sr at 2.43 Å", "N3": "1 Ta at 1.98 Å, 1 La at 2.50 Å and 3 Sr (1 at 2.58, 1 at 2.59 and 1 at 3.15 Å)"}, "shortest_distances_of_other_pairs_Å": {"Sr–Sr": 3.7}, "lowest_mixture_of_other_formulas": [{"formula": "Sr2TaN3", "space_group": "C2/c", "share_of_atoms": 0.75, "formation_energy_eV_per_atom": -1.357, "structure_is_from": "the Materials Project"}, {"formula": "LaN", "space_group": "I4mm", "share_of_atoms": 0.25, "formation_energy_eV_per_atom": -1.531, "structure_is_from": "our own calculations"}], "energy_above_that_mixture_meV_per_atom": 18}, "notes_on_the_results": {"notes": ["Through its 5 N, Sr shares edges with 2 Sr, 2 La and 1 Ta, and corners with 4 Sr (Sr–N–Sr 96 to 166°), 2 La and 3 Ta. Through its 5 N, La shares edges with 4 Sr and 1 Ta, and corners with 4 Sr, 2 La (La–N–La 167°) and 3 Ta. Through its 4 N, Ta shares edges with 2 Sr and 1 La, and corners with 6 Sr and 3 La.", "The formation energy is relative to fcc Sr (ferromagnetic in r²SCAN, unlike the real metal; the moments lower that metal by about 8 meV per Sr atom), double hcp La, bcc Ta and N₂ molecules.", "The LaN in the mixture lies 12 meV per atom below a measured form, which is in space group Fm-3m (COD 1537959).", "No moments survive from a start with parallel spins.", "The band gap is direct, at the zone-boundary point k = (0, 0.5, 0). The valence bands are as high at Γ, to within 0.01 eV. Here k is in the reciprocal axes of the conventional cell."]}, "run_times": {"relaxation_and_ground_state": ["The learned potential PET-MAD, first guess at the structure, which DFT may not use (16 atoms): 14 s on 4 vCPUs (AMD EPYC).", "r²SCAN single point, 3 runs (16 atoms): from 14 s (24 k-points) to 38 s (120 k-points) on 4 vCPUs (AMD EPYC), summing to 75 s.", "r²SCAN relaxation (16 atoms, 36 k-points, 7 steps): 38 s on 4 vCPUs (AMD EPYC).", "r²SCAN single point with band energies (16 atoms, 36 k-points, bands at 55 k-points): 21 s on 16 vCPUs (AMD EPYC).", "r²SCAN single point with band energies (16 atoms, 36 k-points, bands at 8 k-points): 21 s on 4 vCPUs (AMD EPYC).", "r²SCAN+SOC single point with band energies (16 atoms, 24 k-points, bands at 11 k-points): 24 s on 16 vCPUs (AMD EPYC).", "Together these used 22 vCPU-minutes."]}}